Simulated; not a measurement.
{"formula": "SrSF", "space_group": "Cmce", "property": "self-trapping of a carrier as a small polaron", "of": {"carrier": "hole"}, "method": {"name": "r²SCAN supercell at one k-point, searched from several distortions in PBEsol, with the carrier's self-interaction avoided by taking its energy from an orbital of the distorted, neutral cell and its forces from a run with a twentieth of it", "program": "VASP 6.6.1, with our DFT code for the permittivities", "known_error": "In 34 cases in oxides and halides, of which only three were free holes, it agreed with measurement on whether a carrier traps itself."}, "notes": ["A starting distortion around a single atom was calculated for S, and for no other element.", "The remaining notes are on the crystal's structure and ground state.", "The gap in r²SCAN is typically 20 to 30% too narrow, by our tests."], "values": {"trapping_energy_eV": 0.0}, "structure": {"cell": {"a": 13.201, "b": 6.047, "c": 6.042}, "sites": [["Sr", "8d", 0.1489, 0, 0], ["S", "8f", 0, 0.1234, 0.3766], ["F", "8e", 0.25, 0.2573, 0.25]], "relaxed_in": "r²SCAN", "starting_structure": "a calculated one from the Alexandria database"}, "ground_state": {"method": "r²SCAN", "program": "our DFT code", "energy_above_hull_meV_per_atom": 13, "magnetic_order": "none"}, "notes_on_the_results": {"notes": ["The supercell has 72 atoms, and its images lie 12.1 Å apart. In that cell, at one mean-value k-point, away from Γ, VASP relaxed four starting distortions with PBEsol, and then with r²SCAN the lowest that stayed localised and the likeliest that didn't. In r²SCAN, at that k-point, the undistorted cell's highest filled orbital is 94% on S and 6% on Sr, counting only what lies within spheres about the atoms.", "No self-trapped hole was found. PBEsol kept the hole on and around one S (one with 1 S and 4 Sr neighbours), but in r²SCAN it spread too far to count as localised. So the trapping energy is given as 0. A large polaron, wider than the cell, isn't ruled out."]}, "run_times": {"this_property": ["Our DFT code, r²SCAN single point (12 atoms, 36 k-points): 10 s on 4 vCPUs (Intel Xeon Platinum 8259CL).", "Our DFT code, r²SCAN DFPT Γ-point phonons, permittivity and Born charges with their ground state (12 atoms, 64 k-points, further k-points of its own for the field's response): 41 s on 16 vCPUs (AMD EPYC).", "pydefect, finite-size charge corrections, 3 runs: 3 to 4 s each on 4 vCPUs (AMD EPYC), summing to 10 s."]}}